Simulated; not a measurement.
{"formula": "FePd5Cu2", "space_group": "Fmm2", "property": "orbital make-up of the electronic states", "method": {"name": "r²SCAN, with Löwdin's projections of the states", "program": "our DFT code", "known_error": "In our tests on 61 crystals, our DFT code and VASP agreed within 0.05 eV on a centre and 1 point on a share nine times in ten, but another choice of orbitals often changes a share by 10 to 60% of itself, and typically moves a centre by 0.1 eV, or by 0.3 for an early metal's d and 0.7 for a metal's p."}, "notes": ["Our DFT code projects the states on free atoms' orbitals, made orthogonal by Löwdin's method, and our own script averages over energy, so counts and shares are approximate.", "A shell's centre is the mean energy of the middle 80% of its filled states, over all its element's atoms, and its marks are the means around their 10% and 90% points. Its count includes its share of the bonds, so a formally empty shell has one too.", "Energies are from the Fermi level, and states are counted down to −12 eV. A shell may have gaps between its marks, so its centre is a mean and needn't be a level. Weight in a distant band can pull a mark far out, and the centre too.", "Densities of states are of both spins, and are converged to about 5%, except beside narrow peaks and in dips. Those at the Fermi level are averaged over about 0.1 eV, so beside a steep edge they take in its tail.", "The rest of the states lies in shells that aren't named, such as most elements' outer s, or in no orbital, as between the atoms. Most metals' empty p shells aren't projected on, so their neighbours' counts and shares take in part of that weight.", "The remaining notes are on the crystal's structure and ground state.", "r²SCAN puts the magnetic metals Cr, Fe and Co too low in energy beside many of their compounds, so one that has been made can seem unstable, most of all where that element is among its competing phases.", "r²SCAN can give a metal moments that are too large, or that the real one lacks, and can choose the wrong order."], "structure": {"cell": {"a": 5.543, "b": 8.827, "c": 9.107}, "sites": [["Fe", "4a", 0, 0, 0], ["Pd", "4a", 0, 0, 0.4983], ["Pd", "8b", 0.25, 0.25, 0.0618], ["Pd", "8d", 0.2498, 0, 0.7524], ["Cu", "8c", 0, 0.25, 0.3138]], "relaxed_in": "r²SCAN", "starting_structure": "a calculated one from the Alexandria database"}, "values": {"filled_shells": {"Fe 3d": {"electrons_per_atom": 6.3, "centre_eV": -4.02, "lower_mark_eV": -5.5, "upper_mark_eV": -1.2}, "Pd 4d": {"electrons_per_atom": 9.4, "centre_eV": -2.84, "lower_mark_eV": -4.9, "upper_mark_eV": -0.8}, "Cu 3d": {"electrons_per_atom": 9.8, "centre_eV": -2.17, "lower_mark_eV": -3.8, "upper_mark_eV": -0.9}}, "states_at_the_fermi_level_per_eV_per_atom": 0.55, "mean_states_per_eV_per_atom_in_ranges_from_the_fermi_level": {"−1.5 to 0 eV": 1.5, "−0.3 to 0 eV": 0.65, "0 to 0.3 eV": 0.54, "0 to 1.5 eV": 0.57}, "shares_at_the_fermi_level_percent": {"Pd 4d": 53, "Fe 3d": 20, "Cu 3d": 8, "the rest": 20}, "states_at_the_fermi_level_per_eV_per_atom_of_its_element": {"Fe 3d": 0.85, "Pd 4d": 0.46, "Cu 3d": 0.17}}, "ground_state": {"method": "r²SCAN", "program": "our DFT code", "energy_above_hull_meV_per_atom": 66, "magnetic_order": "ferromagnetic"}, "notes_on_the_results": {"notes": ["Within 1.5 eV of the Fermi level the density of states, per eV and atom and averaged over about 0.1 eV, is highest (2.13) at −1.25 eV. Within 1.5 eV of the Fermi level it is lowest (0.37) at the upper end of that range.", "The remaining notes are on the crystal's structure and ground state.", "The crystal's relaxation began in space group Cm with 8 atoms in the primitive cell, and ended within 0.03 Å of the higher symmetry of space group Fmm2."]}, "run_times": {"this_property": ["Our DFT code, r²SCAN single point with density of states (8 atoms, 648 k-points, 3,840-point k-mesh for the density of states, spin-polarised): 3.4 min on 16 vCPUs (AMD EPYC)."]}}